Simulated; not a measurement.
{"formula": "PdRh3Se8", "space_group": "C2/m", "property": "orbital make-up of the electronic states", "method": {"name": "r²SCAN+rVV10, with Löwdin's projections of the states", "program": "our DFT code", "known_error": "In our tests on 61 crystals, our DFT code and VASP agreed within 0.05 eV on a centre and 1 point on a share nine times in ten, but another choice of orbitals often changes a share by 10 to 60% of itself, and typically moves a centre by 0.1 eV, or by 0.3 for an early metal's d and 0.7 for a metal's p."}, "notes": ["Our DFT code projects the states on free atoms' orbitals, made orthogonal by Löwdin's method, and our own script averages over energy, so counts and shares are approximate.", "A shell's centre is the mean energy of the middle 80% of its filled states, over all its element's atoms, and its marks are the means around their 10% and 90% points. Its count includes its share of the bonds, so a formally empty shell has one too.", "Energies are from the Fermi level, and states are counted down to −12 eV, or −17 for Se 4p. A shell may have gaps between its marks, so its centre is a mean and needn't be a level. Weight in a distant band can pull a mark far out, and the centre too.", "Densities of states are of both spins, and are converged to about 5%, except beside narrow peaks and in dips. Those at the Fermi level are averaged over about 0.1 eV, so beside a steep edge they take in its tail.", "The rest of the states lies in shells that aren't named, such as most elements' outer s, or in no orbital, as between the atoms. Most metals' empty p shells aren't projected on, so their neighbours' counts and shares take in part of that weight.", "These states are calculated without spin–orbit coupling, which would split Se 4p."], "values": {"filled_shells": {"Pd 4d": {"electrons_per_atom": 8.7, "centre_eV": -3.72, "lower_mark_eV": -5.4, "upper_mark_eV": -1.8}, "Rh 4d": {"electrons_per_atom": 7.9, "centre_eV": -2.55, "lower_mark_eV": -4.9, "upper_mark_eV": -0.7}, "Se 4p": {"electrons_per_atom": 4.2, "centre_eV": -3.27, "lower_mark_eV": -5.7, "upper_mark_eV": -0.6}}, "states_at_the_fermi_level_per_eV_per_atom": 0.48, "mean_states_per_eV_per_atom_in_ranges_from_the_fermi_level": {"−1.5 to 0 eV": 0.93, "−0.3 to 0 eV": 0.68, "0 to 0.3 eV": 0.32, "0 to 1.5 eV": 0.3}, "shares_at_the_fermi_level_percent": {"Se 4p": 68, "Rh 4d": 26, "Pd 4d": 2, "the rest": 4}, "states_at_the_fermi_level_per_eV_per_atom_of_its_element": {"Pd 4d": 0.13, "Rh 4d": 0.49, "Se 4p": 0.48}}, "structure": {"cell": {"a": 10.019, "b": 7.361, "c": 8.057, "beta": 128.02}, "sites": [["Pd", "2a", 0, 0, 0], ["Rh", "2b", 0, 0.5, 0], ["Rh", "4f", 0.25, 0.25, 0.5], ["Se", "4i", 0.0402, 0, 0.3419], ["Se", "4i", 0.4607, 0, 0.6632], ["Se", "8j", 0.2124, 0.2532, 0.1666]], "relaxed_in": "r²SCAN+rVV10", "starting_structure": "a calculated one from the Alexandria database"}, "ground_state": {"method": "r²SCAN+rVV10", "program": "our DFT code", "energy_above_hull_meV_per_atom": 48, "magnetic_order": "none"}, "notes_on_the_results": {"notes": ["Within 1.5 eV of the Fermi level the density of states, per eV and atom and averaged over about 0.1 eV, is highest (1.24) at −1.25 eV. It stays above half of that from −2.63 to −0.08 eV, which reaches beyond those 1.5 eV. Within 1.5 eV of the Fermi level it is lowest (0.24) at +0.35 eV."]}, "run_times": {"this_property": ["Our DFT code, r²SCAN+rVV10 single point with density of states (12 atoms, 7×7×7 k-mesh, 12×12×12 k-mesh for the density of states): 71 s on 16 vCPUs (AMD EPYC)."]}}